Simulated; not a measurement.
{"formula": "CoUSe3", "space_group": "Pnma", "property": "magnetic ground state among collinear orders", "method": {"name": "r²SCAN", "program": "dft", "known_error": "On compounds of Ce, Yb and the actinides in our tests, it told rightly whether a magnet has a net moment or is an antiferromagnet in 29 of 41, and gave moments to 30 of 43 that have no magnetic order. Its competing phases and elements may have used any of our builds. Put on one zero, their energies agreed within 0.13 meV per atom in nine of ten, but about one magnetic run in fifty ended in another state."}, "notes": ["The moments are spins alone, and a site's is that within a sphere whose radius is about 0.4 of its atom's shortest bond.", "A label such as Se1 counts that element's sites, in the structure's order.", "The values with spin–orbit coupling rest on a further run, with no atom moved and the spins started along c. All the others leave it out. A small change in an actinide's spin doesn't show that the coupling matters little.", "The polarisation is averaged over about 0.1 eV.", "A partly filled 5f shell has several states in r²SCAN, and a calculation can end in one that is up to 0.1 eV per atom above the lowest, with another gap and another ranking of the magnetic orders.", "The moments on uranium are the spins alone, without the orbital moment, which opposes the spin and is usually as large or larger. The real moments on uranium, and their order, may be quite different, or they may vanish.", "Without a U, r²SCAN can turn an insulating sulfide or selenide with moments into a metal, as r²SCAN did GaV₄S₈ in our tests, though most such metals had no gap in HSE06 either.", "r²SCAN can give a metal moments that are too large, or that the real one lacks, and can choose the wrong order."], "caution": "Some of these results are doubtful; see the notes after them.", "structure": {"cell": {"a": 7.344, "b": 9.082, "c": 6.266}, "sites": [["Co", "4a", 0, 0, 0], ["U", "4c", 0.1279, 0.25, 0.4346], ["Se", "4c", 0.4701, 0.25, 0.6378], ["Se", "8d", 0.1719, 0.5522, 0.6672]], "relaxed_in": "r²SCAN", "starting_structure": "a calculated one from the Materials Project"}, "values": {"magnetic_order": "ferromagnetic", "kind_of_order_is_decided_in_this_method": true, "net_moment_μB_per_formula_unit": 3.0, "magnetisation_T": 0.33, "site_moments_μB": {"Co": 1.17, "U": 1.97, "Se1": -0.11, "Se2": -0.08}, "spin_polarisation_at_fermi_level_percent": 100, "whole_band_gap_of_the_insulating_spin_eV": 1.42, "with_spin_orbit": {"sizes_of_spin_moments_μB": {"Co": 1.2, "U": 1.81}, "net_spin_moment_μB_per_formula_unit": 2.9}, "without_it_on_the_same_k_points": {"sizes_of_spin_moments_μB": {"Co": 1.17, "U": 1.97}, "net_spin_moment_μB_per_formula_unit": 3.0}, "list_of_orders": [{"order": "parallel spins", "energy_meV_per_magnetic_atom": 0}, {"order": "spins opposed in half of the Co–U pairs at 3.58 Å, half at 3.67 Å, none of the U–U pairs at 4.34 Å, all of the Co–Co pairs at 4.54 Å, none at 4.83 Å and half of the Co–U pairs at 5.16 Å", "energy_meV_per_magnetic_atom": 23}, {"order": "spins opposed in half of the Co–U pairs at 3.58 Å, half at 3.67 Å, all of the U–U pairs at 4.34 Å, all of the Co–Co pairs at 4.54 Å, none at 4.83 Å and half of the Co–U pairs at 5.16 Å", "energy_meV_per_magnetic_atom": 30}, {"order": "Co opposed to U (spins opposed in all of the Co–U pairs at 3.58 Å, all at 3.67 Å, none of the U–U pairs at 4.34 Å, none of the Co–Co pairs at 4.54 Å, none at 4.83 Å and all of the Co–U pairs at 5.16 Å)", "energy_meV_per_magnetic_atom": 34}, {"order": "spins opposed in none of the Co–U pairs at 3.58 Å, all at 3.67 Å, all of the U–U pairs at 4.34 Å, none of the Co–Co pairs at 4.54 Å, all at 4.83 Å and none of the Co–U pairs at 5.16 Å", "energy_meV_per_magnetic_atom": 47}]}, "ground_state": {"method": "r²SCAN", "program": "dft", "energy_above_hull_meV_per_atom": 27}, "notes_on_the_results": {"notes": ["By their coarse meshes of k-points, the list's energies can be several meV off.", "Learned potentials relaxed some other structures of this formula and put them higher, and DFT didn't calculate them, so one may still be lower.", "The pairs that Se bridges at over 140° are U–Se–U at 5.40 Å (140°) and 5.80 Å (151°).", "This is the lowest state found from 17 collinear starts. The list's distances and energies, per Co or U atom, are from rougher runs with fewer k-points, on the structure relaxed from parallel spins. With the two compared states relaxed and with the full k-points, the best other state lies 16.3 meV per Co or U atom higher. The list leaves out further states, from +36 up.", "The best other state, which lay at +23 meV per Co or U atom in the rougher runs, has relaxed into a structure that differs from the ground state's by a strain of up to 1.9% and shifts of up to 0.04 Å. A start with parallel spins that is relaxed from there reaches no clearly lower form.", "It is a half-metal, with its gap in the minority spin. r²SCAN puts the filled 5f levels of uranium too high and the empty ones too low, which can close a gap, and then makes its magnetic order and spin polarisation unreliable."]}}